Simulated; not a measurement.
{"formula": "SrCaMnF6", "space_group": "P312", "property": "electric field gradients and quadrupole couplings", "method": {"name": "r²SCAN+U (U = 1.7 eV on Mn)", "program": "dft", "known_error": "In our tests on 74 crystals, none a known magnet or with a U, 83 quadrupole couplings lay typically 10% from the measured ones, but small ones can be far off, and in four salts with nearly degenerate d orbitals Fe's Mössbauer splittings were mostly 1.6 to 3 times too large."}, "notes": ["The gradients are for atoms at rest. Vzz is the tensor's principal value of largest size. A coupling is the size of eQVzz/h, for the isotope's tabulated quadrupole moment Q (Stone, IAEA, INDC(NDS)-0833, 2021).", "The gradients are those of the magnetic state, whose order, uneven filling of the orbitals or slight distortion can give a site a gradient or an asymmetry that the structure's symmetry forbids. Where it makes a site's atoms differ, the largest is given. An NQR line leaves out the hyperfine field of that order, which would split it.", "The remaining notes are on the crystal's structure and ground state.", "In our tests on five chlorides and bromides, the gap in r²SCAN with a U was up to 1.5 eV too narrow. We have tested no fluoride, whose gap may be several eV too narrow.", "r²SCAN+U can choose the wrong magnetic order, or give one to a crystal that really has none."], "caution": "The crystal's structure or ground state is in some doubt; see the notes after the results.", "values": {"sites": {"Sr": {"Vzz_1e21_V_per_m2": 7.53, "asymmetry": 0.0, "isotope": "87Sr", "quadrupole_coupling_size_MHz": 55.6, "highest_NQR_line_MHz": 9.26}, "Ca": {"Vzz_1e21_V_per_m2": 0.99, "asymmetry": 0.0, "isotope": "43Ca", "quadrupole_coupling_size_MHz": 0.976, "highest_NQR_line_MHz": 0.209}, "Mn": {"Vzz_1e21_V_per_m2": 1.14, "asymmetry": 0.0, "Vzz_axis": "along c", "isotope": "55Mn", "quadrupole_coupling_size_MHz": 9.12, "highest_NQR_line_MHz": 2.74}, "F": {"Vzz_1e21_V_per_m2": 4.38, "asymmetry": 0.62}}}, "structure": {"cell": {"a": 5.825, "c": 4.772}, "sites": [["Sr", "1a", 0, 0, 0], ["Ca", "1d", "1/3", "2/3", 0.5], ["Mn", "1e", "2/3", "1/3", 0], ["F", "6l", 0.3672, 0.0116, 0.7609]], "relaxed_in": "r²SCAN+U (U = 1.7 eV on Mn)", "starting_structure": "a calculated one from the Alexandria database"}, "ground_state": {"method": "r²SCAN+U", "program": "dft", "energy_above_hull_meV_per_atom": 119, "magnetic_order": "ferromagnetic", "kind_of_order_is_decided_in_this_method": false}, "notes_on_the_results": {"notes": ["By Löwdin's projections, Mn's d orbitals hold 5.19 electrons, and dxy + dx²−y² − (dxz + dyz)/2 − dz² is +0.01, with z along the axis of Vzz. These counts move charge from anions to cations, so they compare only between sites with like neighbours, and to about 0.03 electron. A positive imbalance makes Vzz more positive, but uneven p orbitals, which aren't counted, often outweigh it.", "The remaining notes are on the crystal's structure and ground state.", "The magnetic order is undecided, since the lowest states are too close to rank with confidence.", "The gap depends on the order: in r²SCAN+U and on the same k-points, another state, with opposed spins and no net moment, has a gap that is 0.24 eV wider."]}, "run_times": {"this_property": ["r²SCAN+U single point with electric field gradients (9 atoms, 392 k-points, spin-polarised): 49 s on 4 vCPUs (AMD EPYC).", "r²SCAN+U single point (9 atoms, 392 k-points, spin-polarised): 51 s on 4 vCPUs (AMD EPYC).", "Together these used 6.7 vCPU-minutes."]}}